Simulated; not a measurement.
{"material": "amorphous Sb₃₀Se₄₆Te₂₄", "nominal_atomic_percent": {"Sb": 30.0, "Se": 46.0, "Te": 24.0}, "how_its_cells_were_made": "A learned potential (a NEP) cooled 6 melts of about 100 atoms (starting temperature 1200 K) at 0.7 to 2.1 K/ps, under 0.3 GPa, and another, PET-MAD, annealed them. VASP, in r²SCAN+rVV10 without spin, then relaxed each glass's atoms and volume at 0 K. The melts were cooled under a load, which was chosen to bring six trial glasses near their measured densities. So fast a quench leaves more disorder than a real glass has, and the composition may really crystallise or unmix.", "cell": "Number 1 of 6. One cell's values scatter about the glass's.", "atoms_in_the_cell": {"Sb": 30, "Se": 46, "Te": 24}, "structure": {"method": "A learned potential's quench, last relaxed in r²SCAN+rVV10 by our DFT code.", "cubic_cell_side_angstrom": 14.784, "positions_angstrom": {"Sb": [[4.58, 11.23, 10.77], [4.33, 6.09, 0.51], [0.67, 2.17, 11.49], [4.39, 1.79, 2.14], [5.0, 8.06, 5.7], [12.32, 7.5, 12.34], [10.7, 11.34, 1.41], [7.19, 5.52, 3.07], [6.54, 8.19, 10.47], [14.41, 10.41, 14.45], [1.11, 14.44, 0.45], [14.46, 13.34, 11.49], [2.39, 9.39, 8.07], [14.45, 11.18, 5.67], [1.97, 3.94, 4.18], [2.93, 12.29, 2.87], [9.7, 6.24, 6.06], [7.16, 1.71, 4.69], [2.66, 13.22, 7.14], [8.04, 14.51, 11.2], [11.01, 3.91, 9.39], [11.22, 9.45, 4.56], [0.63, 7.12, 1.09], [9.83, 6.26, 0.32], [0.16, 0.27, 4.39], [10.09, 2.54, 12.5], [7.89, 11.43, 8.13], [0.23, 6.92, 5.52], [13.47, 3.43, 6.5], [4.44, 2.96, 12.55]], "Se": [[9.57, 13.83, 8.61], [2.15, 2.32, 13.68], [13.67, 0.58, 12.84], [14.14, 9.35, 12.1], [12.5, 1.8, 4.64], [6.54, 0.36, 2.56], [8.75, 3.54, 3.73], [14.31, 4.92, 3.9], [11.52, 13.06, 9.67], [2.99, 14.3, 4.64], [4.42, 8.85, 11.8], [5.39, 6.4, 8.96], [13.24, 9.1, 3.08], [11.45, 8.31, 14.66], [10.38, 3.84, 6.86], [14.62, 9.37, 7.58], [3.0, 10.89, 5.99], [6.48, 14.38, 13.28], [5.52, 10.12, 8.58], [9.0, 6.92, 8.52], [0.08, 13.25, 7.24], [6.64, 13.48, 7.17], [7.72, 11.53, 11.03], [5.54, 3.38, 0.41], [8.04, 2.34, 10.87], [1.25, 12.15, 13.31], [4.41, 14.67, 12.13], [12.4, 12.13, 14.4], [2.58, 5.84, 6.01], [2.07, 4.99, 1.35], [11.74, 7.81, 6.52], [0.39, 12.58, 2.28], [12.54, 4.89, 0.71], [0.64, 1.71, 2.29], [11.93, 11.51, 6.02], [8.52, 12.12, 0.18], [6.57, 6.01, 5.59], [1.59, 14.75, 10.39], [4.98, 3.25, 4.27], [9.73, 5.52, 12.17], [7.43, 5.21, 8.96], [12.46, 6.12, 9.31], [9.36, 7.0, 2.9], [3.95, 5.59, 12.75], [3.66, 13.73, 0.82], [2.14, 11.36, 9.74]], "Te": [[4.9, 1.85, 8.34], [6.73, 10.71, 1.36], [8.97, 2.74, 0.29], [7.31, 7.67, 14.46], [5.35, 14.23, 9.57], [0.04, 5.56, 8.59], [4.23, 8.41, 3.01], [7.16, 5.83, 12.34], [1.39, 8.76, 3.47], [11.25, 10.5, 9.46], [1.25, 2.11, 6.4], [9.47, 14.08, 4.55], [10.28, 14.36, 12.79], [11.67, 2.49, 0.86], [3.04, 3.5, 9.89], [14.05, 5.27, 13.23], [11.23, 0.38, 6.47], [7.34, 9.79, 5.34], [11.3, 13.9, 2.48], [6.47, 11.95, 3.84], [1.49, 5.94, 11.01], [12.95, 1.89, 8.93], [9.81, 10.18, 11.78], [2.67, 8.51, 14.59]]}}, "density": {"method": "The volume that VASP's r²SCAN+rVV10 gave after the learned potential's quench.", "known_error": "It was about 4% under the measured density in 32 chalcogenide glasses and films.", "g_per_cm3": 5.32}, "thermal_conductivity": {"method": "Calculated by the harmonic theory of Allen and Feldman, in r²SCAN+rVV10 without spin, by our plane-wave PAW DFT code. That relaxed the cell's atoms again at its volume, to 0.003 eV/Å, and found its force constants by perturbation theory, at 300 eV and Γ. They were interpolated to 4×4×4 wavevectors. The long-ranged forces of the Born charges are left out in this cell, where the filled and empty levels at that k-point, which may be a defect's, lie within 0.5 eV, and the levels there are smeared by 0.05 eV. A mode's diffusivity sums its couplings to the others by the heat flux, and we gave that sum's delta function a Gaussian's standard deviation of 0.31 meV, which is four spacings of the lower half of the modes. The modes have Bose–Einstein statistics, and the structure is frozen at every temperature. Anharmonicity, the long free paths of sound waves, any electrons' heat and a film's interfaces are left out.", "known_error": "It usually reads low, and it failed its check on changes. For about 35 chalcogenide glasses and films at room temperature, it gave a median of about 0.75 of the measured value, and 0.6 to 1.15 for eight in ten. Most bulk selenides read about 0.7, as did Ge₂Sb₂Te₅, the best-measured film, while one laboratory's films and two Te-rich glasses mostly read high. It followed the changes among bulk Ge–Ga–Se glasses, but among like tellurides it did worse than assuming none. Other temperatures are unchecked, and many such glasses soften or crystallise below 600 K.", "cautions": ["Some of these results are doubtful; see the notes after them."], "at_300_k_w_per_m_k": 0.149, "along_x_y_and_z_at_300_k_w_per_m_k": [0.156, 0.149, 0.141], "by_temperature_w_per_m_k": {"100 K": 0.137, "150 K": 0.144, "200 K": 0.147, "250 K": 0.148, "300 K": 0.149, "400 K": 0.15, "500 K": 0.15, "600 K": 0.15}, "notes_on_the_results": {"cautions": ["In this cell, some interpolated modes away from Γ are imaginary, and are left out."]}}, "notes_on_the_results": {"remarks": ["1 of the 6 melts showed Bragg peaks at first, and ended amorphous only when cooled again, faster."]}, "run_times": ["r²SCAN+rVV10 relaxation, perturbation theory and Allen–Feldman sums in our DFT code (100 atoms): 2,431 s on 16 vCPUs (AMD EPYC)."]}